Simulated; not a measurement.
{"formula": "AlCrSnO6", "space_group": "P4_2nm", "property": "magnetic moments under pressure", "method": {"name": "r²SCAN+U (U = 1 eV on Cr), from cells of slightly less and more volume with the shape and atoms relaxed, at 0 K", "program": "dft", "known_error": "In our tests of r²SCAN on three strongly magnetic metals, the net moment's fall with pressure was within 12% of the measured one in two of them, but three times too small in YFe₂, and in 29 crystals whose d ln m/d ln V was 1 or more, another meta-GGA found no magnetic order in half, and typically differed by a factor of two in the rest."}, "notes": ["The values leave out spin–orbit coupling.", "The remaining notes are on the crystal's structure and ground state.", "r²SCAN+U can choose the wrong magnetic order, or give one to a crystal that really has none."], "caution": "The crystal's structure or ground state is in some doubt; see the notes after the results.", "structure": {"cell": {"a": 4.502, "c": 8.921}, "sites": [["Al", "2a", 0, 0, 0], ["Cr", "2a", 0, 0, 0.3314], ["Sn", "2a", 0, 0, 0.6656], ["O", "4c", 0.1824, 0.1824, 0.1677], ["O", "4c", 0.2032, 0.2032, 0.4877], ["O", "4c", 0.2086, 0.2086, 0.8428]], "relaxed_in": "r²SCAN+U (U = 1 eV on Cr)", "starting_structure": "a calculated one from the Alexandria database"}, "values": {"log_moment_slope_with_log_volume": 3.13, "hydrostatic_bulk_modulus_GPa": 222}, "ground_state": {"method": "r²SCAN+U", "program": "dft", "energy_above_hull_meV_per_atom": 117, "magnetic_order": "ferromagnetic", "kind_of_order_is_decided_in_this_method": false}, "notes_on_the_results": {"notes": ["With 2% less and more volume (steps of 0.02 in ln V), and the shape and atoms relaxed, in the same magnetic order, the pressure changes by +4.67 and −4.20 GPa, which is a bulk modulus of 222 GPa. Each 1% of volume changes a by 0.38% and c by 0.24%.", "The integral of the spin density's size, which is 0.23 μB per atom, changes by −5.70% when squeezed and by +6.82% when stretched, so d ln m/d ln V is 3.13. The net moment doesn't change.", "The remaining notes are on the crystal's structure and ground state.", "The magnetic order is undecided, since the lowest states are too close to rank with confidence.", "The crystal comes out as a metal with its U, which suits insulators: a U favours moments, and an order of charges or orbitals that would open a gap can be missed."]}, "run_times": {"this_property": ["r²SCAN+U relaxation in a fixed cell, 5 runs (18 atoms, 486 k-points, spin-polarised): from 31 s (2 steps) to 63 s (5 steps) on 16 vCPUs (AMD EPYC), summing to 4.0 min."]}}